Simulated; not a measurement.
{"formula": "SrCu6Zn6", "space_group": "Immm", "property": "electric field gradients and quadrupole couplings", "method": {"name": "r²SCAN", "program": "dft", "known_error": "In our tests on 74 crystals, 83 quadrupole couplings of various elements lay typically 10% from the measured ones, and within 25% four times in five, though small ones can be far off."}, "notes": ["The gradients are for atoms at rest. Vzz is the tensor's principal value of largest size. A coupling is the size of eQVzz/h, for the isotope's tabulated quadrupole moment Q (Stone, IAEA, INDC(NDS)-0833, 2021). A site's number counts its element's sites in the structure's order."], "caution": "Some of these results are doubtful; see the notes after them.", "structure": {"cell": {"a": 4.882, "b": 8.704, "c": 8.865}, "sites": [["Sr", "2a", 0, 0, 0], ["Cu", "4h", 0, 0.263, 0.5], ["Cu", "8k", 0.25, 0.25, 0.25], ["Zn", "4g", 0, 0.3509, 0], ["Zn", "4i", 0, 0, 0.3541], ["Zn", "4j", 0.5, 0, 0.2204]], "relaxed_in": "r²SCAN", "starting_structure": "a calculated one from the Alexandria database"}, "values": {"sites": {"Sr": {"Vzz_1e21_V_per_m2": 4.05, "asymmetry": 0.04, "isotope": "87Sr", "quadrupole_coupling_size_MHz": 29.9, "highest_NQR_line_MHz": 4.97}, "Cu1": {"Vzz_1e21_V_per_m2": -4.4, "asymmetry": 0.12, "Vzz_axis": "along c", "isotope": "63Cu", "quadrupole_coupling_size_MHz": 23.4, "highest_NQR_line_MHz": 11.7}, "Cu2": {"Vzz_1e21_V_per_m2": -3.12, "asymmetry": 0.37, "Vzz_axis": "at 24° to its shortest bond (to Cu)", "isotope": "63Cu", "quadrupole_coupling_size_MHz": 16.6, "highest_NQR_line_MHz": 8.49}, "Zn1": {"Vzz_1e21_V_per_m2": -2.58, "asymmetry": 0.96, "isotope": "67Zn", "quadrupole_coupling_size_MHz": 7.6, "highest_NQR_line_MHz": 2.02}, "Zn2": {"Vzz_1e21_V_per_m2": -3.31, "asymmetry": 0.77, "isotope": "67Zn", "quadrupole_coupling_size_MHz": 9.75, "highest_NQR_line_MHz": 2.68}, "Zn3": {"Vzz_1e21_V_per_m2": -5.82, "asymmetry": 0.37, "isotope": "67Zn", "quadrupole_coupling_size_MHz": 17.2, "highest_NQR_line_MHz": 5.01}}}, "ground_state": {"method": "r²SCAN", "program": "dft", "energy_above_hull_meV_per_atom": 47, "magnetic_order": "none"}, "notes_on_the_results": {"notes": ["By Löwdin's projections, Cu1's d orbitals hold 9.80 electrons, and dxy + dx²−y² − (dxz + dyz)/2 − dz² is +0.01, with z along the axis of Vzz; Cu2's d orbitals hold 9.79 electrons, and dxy + dx²−y² − (dxz + dyz)/2 − dz² is +0.01, with z along the axis of Vzz. These counts move charge from anions to cations, so they compare only between sites with like neighbours, and to about 0.03 electron. A positive imbalance makes Vzz more positive, but uneven p orbitals, which aren't counted, often outweigh it.", "At Sr, Zn1, Zn2 and Zn3, a coarser mesh of k-points may change the gradient by up to a quarter, or by 0.04 × 10²¹ V/m² where it is small.", "Where the asymmetry is near 1, Vzz's sign and axis say little."]}, "run_times": {"this_property": ["r²SCAN single point with electric field gradients, 2 runs (13 atoms): 14 s (500 k-points) and 27 s (1,215 k-points) on 16 vCPUs (AMD EPYC).", "r²SCAN single point (13 atoms, 500 k-points): 19 s on 16 vCPUs (AMD EPYC).", "Together these used 16 vCPU-minutes."]}}